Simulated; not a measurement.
{"series": "dissociative adsorption, as the cover of the other sites changes (reaction: B₂H₆(g) → BH₃* + BH₃(g); crystal: Ge; face: (001)-2×1; at the two atoms of one dimer (bare Ge and bare Ge))", "what_changes": "the cover of the other sites", "about": "These values are gathered from the members' own records, and the series may have further members that aren't given here. A pair of members is compared in the methods that have both. The methods disagree on it if two put it in opposite orders, each by more than any stated margin, and it's otherwise too close to tell if one is within that margin. Signs are counted likewise. A percentage is null where the mean size is within the margin. Agreement between methods doesn't show that they're right.", "quantities": [{"quantity": "the largest rise on the whole way from the reactants to the products, any desorption included, in eV", "methods_and_checks": ["Plane-wave PAW DFT on slabs in the DFT code, with no zero-point terms. A learned potential proposed the structures, r²SCAN+rVV10 converged them, and any other method is a single point on those. This sort of step missed our check against measurements. Against 3 measured activation energies of hydrides' and HCl's sticking on Si(001) and Ge(001), with zero-point terms added and the lowest of our mechanisms for each, r²SCAN+rVV10 was off by 0.33 eV on average (98% of their mean size), and too low in each. On the same structures the error was 0.26 eV (77%) in HSE06-D3(BJ), 0.21 eV (62%) in rev-vdW-DF2, 0.19 eV (57%) in RPBE. An apparent activation energy of sticking is only a rough measure of the saddle's energy from the gas. RPBE has no dispersion term, so can put a state that dispersion binds, as it does a large adsorbed molecule, far too high. The methods' agreement is therefore also counted without it. A value “on a cluster” is a hybrid's on the slab, corrected to the named method on a cluster that is cut from it, and so isn't independent of that hybrid's."], "members": [{"member": "Cl", "r²SCAN+rVV10": 1.21, "HSE06-D3(BJ)": 1.31, "rev-vdW-DF2": 1.41, "RPBE": 1.16, "ωB97M-V on a cluster": 1.2}, {"member": "H", "r²SCAN+rVV10": 0.9, "HSE06-D3(BJ)": 1.04, "rev-vdW-DF2": 1.1, "RPBE": 0.99, "ωB97M-V on a cluster": 0.93}], "agreement": {"margin": 0.03, "all methods but RPBE and ωB97M-V on a cluster": {"on_each_member's_sign": {"agree": 2, "disagree": 0}, "on_each_pair's_order": {"agree": 1, "disagree": 0}}, "all methods": {"on_each_member's_sign": {"agree": 2, "disagree": 0}, "on_each_pair's_order": {"agree": 1, "disagree": 0}}, "HSE06-D3(BJ) against r²SCAN+rVV10": {"on_each_member's_sign": {"agree": 2, "disagree": 0}, "on_each_pair's_order": {"agree": 1, "disagree": 0}, "mean_difference": 0.12, "mean_absolute_difference_as_percent_of_the_mean_size": 11.4, "mean_absolute_difference_in_changes_between_members_as_percent_of_their_mean_size": 12.9}, "rev-vdW-DF2 against r²SCAN+rVV10": {"on_each_member's_sign": {"agree": 2, "disagree": 0}, "on_each_pair's_order": {"agree": 1, "disagree": 0}, "mean_difference": 0.2, "mean_absolute_difference_as_percent_of_the_mean_size": 19.0, "mean_absolute_difference_in_changes_between_members_as_percent_of_their_mean_size": 0.0}, "RPBE against r²SCAN+rVV10": {"on_each_member's_sign": {"agree": 2, "disagree": 0}, "on_each_pair's_order": {"agree": 1, "disagree": 0}, "mean_difference": 0.02, "mean_absolute_difference_as_percent_of_the_mean_size": 6.6, "mean_absolute_difference_in_changes_between_members_as_percent_of_their_mean_size": 45.2}, "ωB97M-V on a cluster against r²SCAN+rVV10": {"on_each_member's_sign": {"agree": 2, "disagree": 0}, "on_each_pair's_order": {"agree": 1, "disagree": 0}, "mean_difference": 0.01, "mean_absolute_difference_as_percent_of_the_mean_size": 1.9, "mean_absolute_difference_in_changes_between_members_as_percent_of_their_mean_size": 12.9}}}, {"quantity": "the adsorption energy, in eV", "methods_and_checks": ["Plane-wave PAW DFT on slabs in the DFT code, with no zero-point terms. A learned potential proposed the structures, r²SCAN+rVV10 converged them, and any other method is a single point on those. This sort of step missed our check against measurements. Against 3 measured activation energies of hydrides' and HCl's sticking on Si(001) and Ge(001), with zero-point terms added and the lowest of our mechanisms for each, r²SCAN+rVV10 was off by 0.33 eV on average (98% of their mean size), and too low in each. On the same structures the error was 0.26 eV (77%) in HSE06-D3(BJ), 0.21 eV (62%) in rev-vdW-DF2, 0.19 eV (57%) in RPBE. An apparent activation energy of sticking is only a rough measure of the saddle's energy from the gas. RPBE has no dispersion term, so can put a state that dispersion binds, as it does a large adsorbed molecule, far too high. The methods' agreement is therefore also counted without it. A value “on a cluster” is a hybrid's on the slab, corrected to the named method on a cluster that is cut from it, and so isn't independent of that hybrid's."], "members": [{"member": "Cl", "r²SCAN+rVV10": -0.55, "HSE06-D3(BJ)": -0.59, "rev-vdW-DF2": -0.5, "RPBE": -0.01, "ωB97M-V on a cluster": -0.57}, {"member": "H", "r²SCAN+rVV10": -0.31, "HSE06-D3(BJ)": -0.41, "rev-vdW-DF2": -0.3, "RPBE": 0.19, "ωB97M-V on a cluster": -0.4}], "agreement": {"margin": 0.03, "all methods but RPBE and ωB97M-V on a cluster": {"on_each_member's_sign": {"agree": 2, "disagree": 0}, "on_each_pair's_order": {"agree": 1, "disagree": 0}}, "all methods": {"on_each_member's_sign": {"agree": 0, "disagree": 1, "too_close_to_tell": 1}, "on_each_pair's_order": {"agree": 1, "disagree": 0}}, "HSE06-D3(BJ) against r²SCAN+rVV10": {"on_each_member's_sign": {"agree": 2, "disagree": 0}, "on_each_pair's_order": {"agree": 1, "disagree": 0}, "mean_difference": -0.07, "mean_absolute_difference_as_percent_of_the_mean_size": 16.3, "mean_absolute_difference_in_changes_between_members_as_percent_of_their_mean_size": 25.0}, "rev-vdW-DF2 against r²SCAN+rVV10": {"on_each_member's_sign": {"agree": 2, "disagree": 0}, "on_each_pair's_order": {"agree": 1, "disagree": 0}, "mean_difference": 0.03, "mean_absolute_difference_as_percent_of_the_mean_size": 7.0, "mean_absolute_difference_in_changes_between_members_as_percent_of_their_mean_size": 16.7}, "RPBE against r²SCAN+rVV10": {"on_each_member's_sign": {"agree": 0, "disagree": 1, "too_close_to_tell": 1}, "on_each_pair's_order": {"agree": 1, "disagree": 0}, "mean_difference": 0.52, "mean_absolute_difference_as_percent_of_the_mean_size": 120.9, "mean_absolute_difference_in_changes_between_members_as_percent_of_their_mean_size": 16.7}, "ωB97M-V on a cluster against r²SCAN+rVV10": {"on_each_member's_sign": {"agree": 2, "disagree": 0}, "on_each_pair's_order": {"agree": 1, "disagree": 0}, "mean_difference": -0.055, "mean_absolute_difference_as_percent_of_the_mean_size": 12.8, "mean_absolute_difference_in_changes_between_members_as_percent_of_their_mean_size": 29.2}}}, {"quantity": "the reaction energy, in eV", "methods_and_checks": ["Plane-wave PAW DFT on slabs in the DFT code, with no zero-point terms. A learned potential proposed the structures, r²SCAN+rVV10 converged them, and any other method is a single point on those. This sort of step missed our check against measurements. Against 3 measured activation energies of hydrides' and HCl's sticking on Si(001) and Ge(001), with zero-point terms added and the lowest of our mechanisms for each, r²SCAN+rVV10 was off by 0.33 eV on average (98% of their mean size), and too low in each. On the same structures the error was 0.26 eV (77%) in HSE06-D3(BJ), 0.21 eV (62%) in rev-vdW-DF2, 0.19 eV (57%) in RPBE. An apparent activation energy of sticking is only a rough measure of the saddle's energy from the gas. RPBE has no dispersion term, so can put a state that dispersion binds, as it does a large adsorbed molecule, far too high. The methods' agreement is therefore also counted without it. A value “on a cluster” is a hybrid's on the slab, corrected to the named method on a cluster that is cut from it, and so isn't independent of that hybrid's."], "members": [{"member": "Cl", "r²SCAN+rVV10": 0.66, "HSE06-D3(BJ)": 0.72, "rev-vdW-DF2": 0.91, "RPBE": 1.15, "ωB97M-V on a cluster": 0.63}, {"member": "H", "r²SCAN+rVV10": 0.58, "HSE06-D3(BJ)": 0.63, "rev-vdW-DF2": 0.8, "RPBE": 0.99, "ωB97M-V on a cluster": 0.53}], "agreement": {"margin": 0.03, "all methods but RPBE and ωB97M-V on a cluster": {"on_each_member's_sign": {"agree": 2, "disagree": 0}, "on_each_pair's_order": {"agree": 1, "disagree": 0}}, "all methods": {"on_each_member's_sign": {"agree": 2, "disagree": 0}, "on_each_pair's_order": {"agree": 1, "disagree": 0}}, "HSE06-D3(BJ) against r²SCAN+rVV10": {"on_each_member's_sign": {"agree": 2, "disagree": 0}, "on_each_pair's_order": {"agree": 1, "disagree": 0}, "mean_difference": 0.055, "mean_absolute_difference_as_percent_of_the_mean_size": 8.9, "mean_absolute_difference_in_changes_between_members_as_percent_of_their_mean_size": 12.5}, "rev-vdW-DF2 against r²SCAN+rVV10": {"on_each_member's_sign": {"agree": 2, "disagree": 0}, "on_each_pair's_order": {"agree": 1, "disagree": 0}, "mean_difference": 0.235, "mean_absolute_difference_as_percent_of_the_mean_size": 37.9, "mean_absolute_difference_in_changes_between_members_as_percent_of_their_mean_size": 37.5}, "RPBE against r²SCAN+rVV10": {"on_each_member's_sign": {"agree": 2, "disagree": 0}, "on_each_pair's_order": {"agree": 1, "disagree": 0}, "mean_difference": 0.45, "mean_absolute_difference_as_percent_of_the_mean_size": 72.6, "mean_absolute_difference_in_changes_between_members_as_percent_of_their_mean_size": 100.0}, "ωB97M-V on a cluster against r²SCAN+rVV10": {"on_each_member's_sign": {"agree": 2, "disagree": 0}, "on_each_pair's_order": {"agree": 1, "disagree": 0}, "mean_difference": -0.04, "mean_absolute_difference_as_percent_of_the_mean_size": 6.5, "mean_absolute_difference_in_changes_between_members_as_percent_of_their_mean_size": 25.0}}}]}